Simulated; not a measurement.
{"formula": "Y4Rh5In", "space_group": "P4/mmm", "property": "orbital make-up of the electronic states", "method": {"name": "r²SCAN, with Löwdin's projections of the states", "program": "our DFT code", "known_error": "In our tests on 61 crystals, our DFT code and VASP agreed within 0.05 eV on a centre and 1 point on a share nine times in ten, but another choice of orbitals often changes a share by 10 to 60% of itself, and typically moves a centre by 0.1 eV, or by 0.3 for an early metal's d and 0.7 for a metal's p."}, "notes": ["Our DFT code projects the states on free atoms' orbitals, made orthogonal by Löwdin's method, and our own script averages over energy, so counts and shares are approximate.", "A shell's centre is the mean energy of the middle 80% of its filled states, over all its element's atoms, and its marks are the means around their 10% and 90% points. Its count includes its share of the bonds, so a formally empty shell has one too.", "Energies are from the Fermi level, and states are counted down to −12 eV, or −17 for Y 4d, In 5s and In 5p. A shell may have gaps between its marks, so its centre is a mean and needn't be a level. Weight in a distant band can pull a mark far out, and the centre too.", "Densities of states are of both spins, and are converged to about 5%, except beside narrow peaks and in dips. Those at the Fermi level are averaged over about 0.1 eV, so beside a steep edge they take in its tail.", "The rest of the states lies in shells that aren't named, such as most elements' outer s, or in no orbital, as between the atoms. Most metals' empty p shells aren't projected on, so their neighbours' counts and shares take in part of that weight.", "The d shell of Y is wide enough to take in part of the neighbours' states, so its weight in the filled states and at the Fermi level can be too high.", "These states are calculated without spin–orbit coupling, which would split In 5p."], "values": {"filled_shells": {"Y 4d": {"electrons_per_atom": 2.0, "centre_eV": -2.57, "lower_mark_eV": -3.8, "upper_mark_eV": -0.7}, "Rh 4d": {"electrons_per_atom": 8.4, "centre_eV": -2.45, "lower_mark_eV": -3.6, "upper_mark_eV": -1.3}, "In 5s": {"electrons_per_atom": 1.0, "centre_eV": -6.56, "lower_mark_eV": -8.3, "upper_mark_eV": -3.1}, "In 5p": {"electrons_per_atom": 2.0, "centre_eV": -3.5, "lower_mark_eV": -6.4, "upper_mark_eV": -1.0}}, "states_at_the_fermi_level_per_eV_per_atom": 0.42, "mean_states_per_eV_per_atom_in_ranges_from_the_fermi_level": {"−1.5 to 0 eV": 0.55, "−0.3 to 0 eV": 0.37, "0 to 0.3 eV": 0.43, "0 to 1.5 eV": 0.57}, "shares_at_the_fermi_level_percent": {"Rh 4d": 48, "Y 4d": 26, "In 5p": 7, "In 5s": 1, "the rest": 17}, "states_at_the_fermi_level_per_eV_per_atom_of_its_element": {"Y 4d": 0.28, "Rh 4d": 0.41, "In 5s": 0.048, "In 5p": 0.3}}, "structure": {"cell": {"a": 3.4, "c": 16.616}, "sites": [["Y", "2g", 0, 0, 0.1028], ["Y", "2g", 0, 0, 0.3084], ["Rh", "1c", 0.5, 0.5, 0], ["Rh", "2h", 0.5, 0.5, 0.2049], ["Rh", "2h", 0.5, 0.5, 0.4105], ["In", "1b", 0, 0, 0.5]], "relaxed_in": "r²SCAN", "starting_structure": "a calculated one from the Alexandria database"}, "ground_state": {"method": "r²SCAN", "program": "our DFT code", "energy_above_hull_meV_per_atom": 44, "magnetic_order": "none"}, "notes_on_the_results": {"notes": ["Within 1.5 eV of the Fermi level the density of states, per eV and atom and averaged over about 0.1 eV, is highest (1.55) at the lower end of that range. Within 1.5 eV of the Fermi level it is lowest (0.35) at −0.05 eV."]}, "run_times": {"this_property": ["Our DFT code, r²SCAN single point with density of states (10 atoms, 300 k-points, 1,444-point k-mesh for the density of states): 22 s on 16 vCPUs (AMD EPYC)."]}}